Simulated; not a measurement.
{"formula": "Sr5SnS6", "space_group": "C2/m", "property": "orbital make-up of the electronic states", "method": {"name": "r²SCAN+rVV10, with Löwdin's projections of the states", "program": "our DFT code", "known_error": "In our tests on 61 crystals, our DFT code and VASP agreed within 0.05 eV on a centre and 1 point on a share nine times in ten, but another choice of orbitals often changes a share by 10 to 60% of itself, and typically moves a centre by 0.1 eV, or by 0.3 for an early metal's d and 0.7 for a metal's p."}, "notes": ["Our DFT code projects the states on free atoms' orbitals, made orthogonal by Löwdin's method, and our own script averages over energy, so counts and shares are approximate.", "A shell's centre is the mean energy of the middle 80% of its filled states, over all its element's atoms, and its marks are the means around their 10% and 90% points. Its count includes its share of the bonds, so a formally empty shell has one too.", "Energies are from the valence-band top, and states are counted down to −17 eV. A shell may have gaps between its marks, so its centre is a mean and needn't be a level. Weight in a distant band can pull a mark far out, and the centre too.", "The shares of the highest filled and the lowest empty state are means over any states that are degenerate with them. Those within 0.3 eV can differ, since a flatter band nearby can outweigh that state.", "The rest of the states lies in shells that aren't named, such as most elements' outer s, or in no orbital, as between the atoms. Most metals' empty p shells aren't projected on, so their neighbours' counts and shares take in part of that weight.", "The empty d shell of Sr is projected on for the shares, and not for the counts.", "The d shell of Sr is wide enough to take in part of the neighbours' states, so its weight in the filled states can be too high.", "These states are calculated without spin–orbit coupling, which would split Sn 5p.", "The remaining notes are on the crystal's structure and ground state.", "The gap in r²SCAN+rVV10 is typically 20 to 30% too narrow, by our tests."], "values": {"filled_shells": {"Sn 5s": {"electrons_per_atom": 1.9, "centre_eV": -4.9, "lower_mark_eV": -7.5, "upper_mark_eV": -0.1}, "Sn 5p": {"electrons_per_atom": 1.6, "centre_eV": null, "lower_mark_eV": null, "upper_mark_eV": -2.2}, "S 3p": {"electrons_per_atom": 5.3, "centre_eV": -1.92, "lower_mark_eV": -3.0, "upper_mark_eV": -1.1}}, "shares_within_0.3_eV_of_the_valence_band_top_percent": {"S 3p": 56, "Sn 5s": 28, "Sr 4d": 13, "the rest": 4}, "shares_within_0.3_eV_of_the_conduction_band_bottom_percent": {"Sr 4d": 92, "S 3p": 3, "the rest": 5}, "shares_of_the_highest_filled_state_percent": {"S 3p": 55, "Sn 5s": 30, "Sr 4d": 12, "the rest": 2}, "shares_of_the_lowest_empty_state_percent": {"Sr 4d": 94, "S 3p": 1, "the rest": 5}}, "structure": {"cell": {"a": 7.336, "b": 12.705, "c": 7.334, "beta": 109.46}, "sites": [["Sr", "2a", 0, 0, 0], ["Sr", "4g", 0, 0.3346, 0], ["Sr", "4h", 0, 0.1669, 0.5], ["Sn", "2d", 0, 0.5, 0.5], ["S", "4i", 0.2512, 0, 0.7485], ["S", "8j", 0.2488, 0.3342, 0.7492]], "relaxed_in": "r²SCAN+rVV10", "starting_structure": "a calculated one from the Alexandria database"}, "ground_state": {"method": "r²SCAN+rVV10", "program": "our DFT code", "energy_above_hull_meV_per_atom": 31, "magnetic_order": "none"}, "notes_on_the_results": {"notes": ["Part of Sn 5p lies far down, among the s bands, which pull its lower mark down to −11.6 eV, and can pull its centre too, which comes out at −3.76 eV, so neither is given as a value."]}, "run_times": {"this_property": ["Our DFT code, r²SCAN+rVV10 single point with density of states, 2 runs (12 atoms, 4×4×4 k-mesh, 648-point k-mesh for the density of states): 24 to 30 s each on 16 vCPUs (AMD EPYC).", "Of these, the runs added for the analysis of the shells (methods run: r²SCAN+rVV10) used 8.0 vCPU-minutes.", "Of these, the runs added for the analysis of the band edges (methods run: r²SCAN+rVV10) used 6.4 vCPU-minutes.", "A calculation may also rest on runs that weren't added for it."]}}